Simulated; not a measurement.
{"material": "amorphous Mg₀.₇Si₀.₃O₁.₃ on GaN", "family": "amorphous insulators on GaN and silicon carbide", "design": {"channel": "GaN", "host": "Mg", "guest": "Si", "share": 0.3, "nitrogen": 0}, "what": "one cell of amorphous Mg₀.₇Si₀.₃O₁.₃", "formula": "Mg38O70Si16", "method": "Quenched from the melt with the learned potential PET-MAD, which also gave the vibrations, and relaxed with its cell in r²SCAN (our DFT code). The gap with vibrations is from one snapshot, so its difference from the gap at rest is noisy. A gap is at Γ. It passes over one filled level for every 20 anions, and up to as many empty ones that are spread over fewer than ten atoms. The optical permittivity is from r²SCAN in VASP.", "check_against_measurements": {"summary": "Barriers for holes were compared with 18 photoemission values from three groups, mostly of simple oxides on GaN. A change of insulator within one group's values was 0.63 eV off, against 1.03 eV for predicting no change, but among the metal oxides alone it was hardly better than predicting no change. Barriers for electrons failed the same check (1.6 eV off, no better than no change), and oxynitrides, the interface's own dipole and the other properties are unchecked.", "properties": {"barrier for holes": {"bar": "missed, with an error in a change of 0.63 eV, where 0.5 was allowed and predicting no change gives 1.03", "least_change_taken_as_resolved": "0.65 eV"}}, "failed": {"barrier for electrons": "an error in a change of 1.63 eV, against a bar of 0.50 and 1.60 for predicting no change"}}, "known_limit": "Against 12 measured cases on GaN and SiC, ten of this method's conduction edges were within about 0.8 eV, as often high as low. MgO's was about 3 eV too low, and that of an oxide of Al and Ti 1.5 eV too high. So a change in the barrier for electrons between insulators was no better than predicting none.", "caveats": ["By our own rule, a cell is partly crystallised if its cations' strongest Bragg peak is over half a perfect crystal's. Glassy ones have 0.15 to 0.4 of it, and some lie between.", "The hybrid's gaps of these glasses can miss those of real films by about 2 eV either way. Silica's is 9.9 eV against a measured 8.9 (Afanas'ev and Stesmans, 2000), and MgO's barriers on GaN are 2.3 eV for holes and 0.1 for electrons, against a measured 1.2 and 2.8 (Supardan and colleagues, 2019)."], "quench_ps": 14.7, "partly_crystallised": false, "density_g_cm3": 2.799, "optical_permittivity_zz": 2.591, "gap_ev": {"r2scan": 3.994, "hse06": 5.041, "dielectric_dependent_pbe0": 7.112, "dielectric_dependent_pbe0_with_vibrations": 6.888}, "cations": {"Mg": {"anions_around": 4.579, "median_bond_angstrom": 2.009}, "Si": {"anions_around": 4.062, "median_bond_angstrom": 1.636}}, "largest_force_left_ev_angstrom": 0.038, "structure_from_learned_potential": {"lattice_angstrom": [[11.406, 0.0, 0.0], [0.0, 11.406, 0.0], [0.0, 0.0, 11.406]], "sites_fractional": [["O", 0.4261, 0.1882, 0.3733], ["Si", 0.1008, 0.4207, 0.5316], ["O", 0.494, 0.6944, 0.0151], ["Mg", 0.3193, 0.6234, 0.5452], ["Si", 0.2493, 0.0676, 0.6536], ["Mg", 0.8247, 0.8137, 0.4556], ["Mg", 0.3157, 0.3167, 0.63], ["O", 0.5205, 0.4559, 0.0639], ["O", 0.0758, 0.4519, 0.1037], ["O", 0.0502, 0.1246, 0.414], ["Mg", 0.3187, 0.6958, 0.9816], ["Mg", 0.697, 0.3188, 0.5199], ["Si", 0.5584, 0.9461, 0.3933], ["Mg", 0.7722, 0.9634, 0.2181], ["O", 0.7505, 0.7791, 0.8632], ["O", 0.2869, 0.8362, 0.882], ["Mg", 0.4987, 0.4853, 0.3359], ["O", 0.4746, 0.6086, 0.4653], ["Mg", 0.0438, 0.874, 0.8747], ["O", 0.1397, 0.2901, 0.2492], ["O", 0.2526, 0.7687, 0.2746], ["Mg", 0.6855, 0.1202, 0.6351], ["Mg", 0.8476, 0.2033, 0.0718], ["Si", 0.0035, 0.966, 0.0901], ["Mg", 0.8036, 0.7421, 0.0223], ["Mg", 0.3868, 0.3532, 0.1189], ["Mg", 0.5349, 0.8654, 0.0811], ["Si", 0.0619, 0.554, 0.0038], ["O", 0.937, 0.6166, 0.0454], ["O", 0.2414, 0.3074, 0.0374], ["O", 0.569, 0.2212, 0.9033], ["O", 0.0798, 0.9051, 0.1905], ["Mg", 0.9252, 0.558, 0.3401], ["O", 0.7094, 0.9679, 0.7103], ["O", 0.3095, 0.5843, 0.8515], ["O", 0.9034, 0.05, 0.1411], ["O", 0.3803, 0.3589, 0.8135], ["Mg", 0.6013, 0.6856, 0.8505], ["O", 0.3396, 0.9726, 0.711], ["O", 0.7213, 0.245, 0.1847], ["O", 0.2135, 0.6033, 0.419], ["O", 0.9502, 0.8486, 0.022], ["Mg", 0.5483, 0.5604, 0.6123], ["Mg", 0.2737, 0.9743, 0.9905], ["Mg", 0.2139, 0.4446, 0.3293], ["Mg", 0.8247, 0.4888, 0.0684], ["O", 0.5578, 0.6176, 0.229], ["Si", 0.3463, 0.8341, 0.7494], ["O", 0.622, 0.1686, 0.4845], ["O", 0.0434, 0.75, 0.7646], ["O", 0.687, 0.4809, 0.5506], ["O", 0.3101, 0.1163, 0.5346], ["O", 0.2545, 0.001, 0.3126], ["O", 0.3777, 0.4956, 0.6437], ["Si", 0.495, 0.1291, 0.9839], ["Mg", 0.8774, 0.0972, 0.4275], ["O", 0.7066, 0.8619, 0.0993], ["Mg", 0.6093, 0.843, 0.6361], ["Mg", 0.0187, 0.168, 0.6455], ["Si", 0.1497, 0.7144, 0.3615], ["O", 0.7845, 0.3522, 0.9832], ["O", 0.3627, 0.4288, 0.2625], ["O", 0.0379, 0.6719, 0.2833], ["O", 0.0073, 0.324, 0.5757], ["O", 0.8708, 0.557, 0.6817], ["O", 0.8849, 0.8462, 0.6147], ["Mg", 0.011, 0.2842, 0.3726], ["O", 0.2214, 0.3541, 0.4883], ["O", 0.1214, 0.5092, 0.6386], ["O", 0.83, 0.4507, 0.2397], ["O", 0.5007, 0.9994, 0.513], ["O", 0.1047, 0.8167, 0.4494], ["O", 0.8711, 0.9422, 0.3591], ["Mg", 0.2739, 0.2449, 0.883], ["O", 0.8079, 0.1125, 0.9321], ["O", 0.0955, 0.0096, 0.982], ["O", 0.3597, 0.111, 0.9431], ["Mg", 0.1542, 0.6191, 0.7682], ["Mg", 0.9816, 0.1285, 0.8994], ["O", 0.6407, 0.8388, 0.446], ["O", 0.6978, 0.6012, 0.0382], ["Mg", 0.093, 0.8351, 0.619], ["O", 0.6284, 0.3676, 0.3443], ["O", 0.122, 0.0079, 0.6377], ["O", 0.157, 0.6593, 0.0286], ["O", 0.0423, 0.4541, 0.4035], ["Si", 0.3216, 0.8926, 0.2575], ["Mg", 0.5657, 0.1901, 0.2745], ["Mg", 0.5447, 0.3036, 0.7594], ["O", 0.4947, 0.2065, 0.1094], ["Mg", 0.8716, 0.7195, 0.75], ["Mg", 0.9819, 0.4216, 0.7374], ["Mg", 0.7933, 0.2585, 0.8386], ["Mg", 0.2435, 0.1634, 0.3764], ["O", 0.4543, 0.8666, 0.3244], ["O", 0.5586, 0.0027, 0.9814], ["O", 0.8618, 0.0845, 0.5982], ["Si", 0.1176, 0.3126, 0.1079], ["Mg", 0.0721, 0.9641, 0.3531], ["O", 0.939, 0.9827, 0.7926], ["O", 0.2211, 0.1894, 0.7275], ["Mg", 0.6263, 0.3194, 0.0373], ["O", 0.5379, 0.5292, 0.7915], ["O", 0.7013, 0.2757, 0.6955], ["Si", 0.4699, 0.1495, 0.5042], ["Si", 0.7555, 0.339, 0.2872], ["O", 0.2663, 0.7521, 0.6601], ["Mg", 0.5416, 0.7173, 0.3614], ["Si", 0.8532, 0.9675, 0.6827], ["O", 0.6835, 0.6842, 0.6392], ["O", 0.4838, 0.7909, 0.7465], ["Si", 0.7754, 0.5861, 0.5805], ["Mg", 0.0468, 0.7435, 0.132], ["O", 0.8319, 0.6408, 0.4595], ["O", 0.0178, 0.2346, 0.047], ["Mg", 0.724, 0.961, 0.9258], ["Si", 0.5659, 0.5891, 0.0898], ["Si", 0.3976, 0.4976, 0.7865], ["O", 0.621, 0.0216, 0.2926], ["O", 0.4673, 0.2372, 0.62], ["O", 0.8341, 0.2693, 0.3873], ["O", 0.059, 0.5086, 0.8716], ["O", 0.361, 0.8973, 0.1197], ["O", 0.9618, 0.2547, 0.7889]]}, "structure_after_r2scan": {"lattice_angstrom": [[11.091, 0.148, -0.041], [0.148, 11.489, -0.171], [-0.041, -0.171, 11.612]], "sites_fractional": [["O", 0.4222, 0.1842, 0.379], ["Si", 0.0925, 0.4022, 0.5342], ["O", 0.4891, 0.6959, 0.0155], ["Mg", 0.33, 0.6366, 0.5402], ["Si", 0.2528, 0.0671, 0.6542], ["Mg", 0.8456, 0.8155, 0.4512], ["Mg", 0.3095, 0.3288, 0.6325], ["O", 0.5098, 0.4584, 0.059], ["O", 0.0471, 0.4471, 0.0868], ["O", 0.0543, 0.1294, 0.4018], ["Mg", 0.3141, 0.6962, 0.9746], ["Mg", 0.7036, 0.3209, 0.5226], ["Si", 0.5666, 0.9461, 0.3944], ["Mg", 0.774, 0.9592, 0.2266], ["O", 0.7427, 0.7875, 0.8698], ["O", 0.2812, 0.8389, 0.8798], ["Mg", 0.4978, 0.4943, 0.3354], ["O", 0.4885, 0.6216, 0.4642], ["Mg", 0.0507, 0.8693, 0.8754], ["O", 0.1355, 0.3051, 0.2372], ["O", 0.2567, 0.7643, 0.2821], ["Mg", 0.685, 0.1231, 0.6348], ["Mg", 0.8415, 0.1977, 0.0713], ["Si", 0.0, 0.9609, 0.0884], ["Mg", 0.7956, 0.7431, 0.0264], ["Mg", 0.3793, 0.3594, 0.122], ["Mg", 0.5379, 0.8645, 0.0906], ["Si", 0.0555, 0.5548, 0.9984], ["O", 0.9311, 0.623, 0.0425], ["O", 0.2365, 0.3192, 0.0288], ["O", 0.5588, 0.2181, 0.9057], ["O", 0.0767, 0.8994, 0.1884], ["Mg", 0.926, 0.5543, 0.3384], ["O", 0.7125, 0.9726, 0.712], ["O", 0.3063, 0.5949, 0.8375], ["O", 0.8946, 0.0452, 0.139], ["O", 0.3755, 0.3699, 0.8038], ["Mg", 0.5961, 0.6895, 0.8571], ["O", 0.3435, 0.9769, 0.7201], ["O", 0.7158, 0.2473, 0.1846], ["O", 0.2117, 0.6024, 0.4258], ["O", 0.9477, 0.8464, 0.0168], ["Mg", 0.558, 0.5661, 0.6112], ["Mg", 0.2738, 0.974, 0.9966], ["Mg", 0.2125, 0.4405, 0.3391], ["Mg", 0.8296, 0.4852, 0.0701], ["O", 0.5582, 0.613, 0.2247], ["Si", 0.3457, 0.8382, 0.7503], ["O", 0.6249, 0.1741, 0.4877], ["O", 0.0439, 0.7496, 0.7607], ["O", 0.7003, 0.4833, 0.549], ["O", 0.3156, 0.1035, 0.5366], ["O", 0.252, 0.9952, 0.3179], ["O", 0.385, 0.5034, 0.6347], ["Si", 0.4919, 0.1281, 0.9894], ["Mg", 0.8807, 0.1038, 0.4314], ["O", 0.702, 0.8345, 0.1397], ["Mg", 0.6121, 0.8448, 0.633], ["Mg", 0.0223, 0.169, 0.6556], ["Si", 0.1495, 0.711, 0.3621], ["O", 0.7805, 0.3489, 0.9874], ["O", 0.3608, 0.4317, 0.2666], ["O", 0.0402, 0.6639, 0.2792], ["O", 0.9925, 0.3171, 0.5809], ["O", 0.8856, 0.5616, 0.6774], ["O", 0.8905, 0.8492, 0.6128], ["Mg", 0.0092, 0.2821, 0.3506], ["O", 0.2149, 0.3333, 0.4845], ["O", 0.1332, 0.4798, 0.645], ["O", 0.8268, 0.4485, 0.2407], ["O", 0.5145, 0.0004, 0.5167], ["O", 0.0939, 0.8136, 0.4468], ["O", 0.8801, 0.9484, 0.3629], ["Mg", 0.2776, 0.2498, 0.8785], ["O", 0.8066, 0.1129, 0.927], ["O", 0.0946, 0.0045, 0.9868], ["O", 0.3536, 0.1101, 0.9473], ["Mg", 0.1446, 0.6102, 0.76], ["Mg", 0.9848, 0.1249, 0.9015], ["O", 0.6554, 0.8406, 0.4429], ["O", 0.6949, 0.5957, 0.0304], ["Mg", 0.0931, 0.8363, 0.6172], ["O", 0.6222, 0.3692, 0.3477], ["O", 0.1231, 0.0094, 0.6325], ["O", 0.1587, 0.6493, 0.0319], ["O", 0.0361, 0.4468, 0.4117], ["Si", 0.3232, 0.8873, 0.2616], ["Mg", 0.5602, 0.1926, 0.2775], ["Mg", 0.5408, 0.2992, 0.7625], ["O", 0.4893, 0.2087, 0.1117], ["Mg", 0.866, 0.7242, 0.7507], ["Mg", 0.9805, 0.4159, 0.739], ["Mg", 0.7947, 0.2599, 0.8426], ["Mg", 0.2404, 0.155, 0.3894], ["O", 0.4608, 0.8663, 0.3264], ["O", 0.5635, 0.0021, 0.9919], ["O", 0.8656, 0.0856, 0.6], ["Si", 0.1104, 0.316, 0.0991], ["Mg", 0.07, 0.963, 0.3495], ["O", 0.9471, 0.9826, 0.791], ["O", 0.2206, 0.1916, 0.7245], ["Mg", 0.6198, 0.3206, 0.0389], ["O", 0.5421, 0.5367, 0.7886], ["O", 0.7018, 0.2774, 0.7002], ["Si", 0.4702, 0.1488, 0.5069], ["Si", 0.7506, 0.3404, 0.2872], ["O", 0.2686, 0.7636, 0.6527], ["Mg", 0.5629, 0.7181, 0.3546], ["Si", 0.8604, 0.971, 0.6806], ["O", 0.6951, 0.6887, 0.6402], ["O", 0.4871, 0.7932, 0.7476], ["Si", 0.7879, 0.5896, 0.5773], ["Mg", 0.0436, 0.7394, 0.1326], ["O", 0.84, 0.6433, 0.4589], ["O", 0.0163, 0.2245, 0.0486], ["Mg", 0.7201, 0.9691, 0.8988], ["Si", 0.5621, 0.5884, 0.0862], ["Si", 0.3998, 0.5062, 0.7765], ["O", 0.6221, 0.0259, 0.2983], ["O", 0.4625, 0.2361, 0.6229], ["O", 0.8331, 0.27, 0.3831], ["O", 0.0537, 0.5119, 0.8669], ["O", 0.3588, 0.8948, 0.1254], ["O", 0.9674, 0.2539, 0.7972]]}, "run_times": ["r²SCAN and HSE06 on the channel's crystal in our DFT code (4 atoms): 11 s on 16 vCPUs (Intel Xeon).", "melt, quench and vibrations of the glass with PET-MAD, 6 runs (124 atoms): 2,793 to 3,827 s each on 4 vCPUs (AMD EPYC).", "r²SCAN relaxation of the glass in our DFT code, 6 runs (124 atoms): 147 to 289 s each on 16 vCPUs (AMD EPYC, Intel Xeon).", "levels of the glass in our DFT code, once with HSE06 and twice with dielectric-dependent PBE0, 6 runs (124 atoms): 283 to 440 s each on 16 vCPUs (AMD EPYC, Intel Xeon).", "melt and quench of the insulator on the channel with PET-MAD, 10 runs (308 atoms): 787 to 2,483 s each on 16 vCPUs (AMD EPYC, Intel Xeon).", "r²SCAN relaxation of the stack in our DFT code, 10 runs (398 atoms): 310 to 1,416 s each on 16 vCPUs (AMD EPYC, Intel Xeon)."]}